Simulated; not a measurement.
{"reaction": "[Ru(OH)₃(H₂O)₃]⁺ + H⁺ + e⁻ ⇌ [Ru(OH)₂(H₂O)₄]⁺", "what": "Reduction of Ru(IV) with only water's ligands, at a net charge of +1, to Ru(III), with a proton for each electron", "about": "An equilibrium in water at 25 °C and infinite dilution, of the sort that decides what wet etches, cleans and polishes dissolve and keep in solution. A complex here has one central atom, and is given in its lowest form found, with whatever number of bound waters that has. Ions and ligands are crossed to fill series, so many of these species would really precipitate, polymerise or react further, or form too slowly to be seen, and none of that is considered.", "series": ["Reduction of M(IV) with only water's ligands, at a net charge of +1, to M(III), with a proton for each electron", "Reduction of Ru(IV) with only water's ligands, at a net charge of q, to Ru(III), with a proton for each electron"], "method": {"solvent": "There are two models of the water, both inside a continuum. The fuller one gives each solute 12 explicit outer waters, beyond any that are bound to its centre. The other has no outer waters. The continuum has no hydrogen bonds, and hydrates small or highly charged ions too weakly, so without outer waters a reaction that neutralises charge is often too favourable by many powers of ten.", "structures": "The learned potential OrbMol-v2, with a cheap continuum and corrections from DFT, searched the number of bound waters, the donors, the protons' places, the shape and the conformation. The lowest forms were then relaxed in B3LYP-D4 by PySCF, in C-PCM water with SMD's radii, with def2-SVP on H to F, def2-TZVP on heavier atoms (less the main groups' f functions), and diffuse functions on N, chalcogens and halogens. They were ranked by their free energy in ωB97M-V, the main method, less 8 kJ/mol for each bound water, which is our estimate of its gain from outer waters. The lowest was given outer waters, as were any close second and any likely form with one or two more bound waters, which may last only among outer ones. The lowest of those was then taken, by that method and the potential's vibrations, or by DFT's own where those were in doubt. It's used in every method. The model with no outer waters uses the form from which that cluster was begun, which needn't be its own lowest. Except under its clusters, a species is described below as it is with no outer waters.", "outer_waters": "The learned potential searched about 250 arrangements of the outer waters on that form, and B3LYP-D4 relaxed the whole of the likeliest cluster in which the solute keeps its protons and ligands. Its vibrations are from one-sided differences of DFT's forces, less the potential's estimate of their anharmonic error. A solute X has the chemical potential of X(H₂O)₁₂, less that of (H₂O)₁₂ at a twelfth of the liquid's concentration. One minimum so stands for the liquid's many arrangements. Bound waters may come off as it relaxes, which leaves more than 12 outer ones, and those further ones are subtracted at water's own chemical potential. The solute's conformation isn't searched again among the waters, so it may keep an inner hydrogen bond that they would really open. A free ligand, or an ion with only water's ligands, usually has the mean of two or three independent searches. Any CCSD(T) value with outer waters is ωB97M-V's, plus what CCSD(T) changes in the reaction without them, in which each proton is for this counted as H₃O⁺ less H₂O. There is none if a species has another form among the waters.", "free_energies": "All methods share the terms for nuclear motion: a rigid rotor with B3LYP-D4's unscaled harmonic vibrations, from differences of its forces, with Grimme's free-rotor entropy for modes under about 100 cm⁻¹. Small imaginary wavenumbers, which waters' nearly free turns often give, count as real. The terms include the spin's multiplicity and the symmetry number, which for a complex and its clusters is that of its donors on the nearest ideal polyhedron, halved if it's chiral and its ligand isn't. A linear complex has the whole molecule's, if that is larger. Other forms, conformers and orbital degeneracy aren't counted. Solutes are at 1 mol/L, and water is the pure liquid.", "energies": "Final energies are single points by PySCF, in the def2-TZVPD basis with density fitting, in SMD's continuum of water at 25 °C, with SMD18's radii for Br and I and at least 2 Å for each metal. Elements past Kr have def2's scalar-relativistic core potentials, and there is no other relativity, no spin–orbit coupling and no counterpoise correction. The second continuum is C-PCM, with 1.2 times the van der Waals radii (1.32 Å for H, and at least 2.4 Å for metals) and no surface tensions. The values in a vacuum are on the same structures. There most ions with two or more negative charges don't bind their last electrons, which only the basis holds in. Open shells are unrestricted. Several fillings of the centre's open shell were tried where its levels lie close. ", "water": "With outer waters, a water molecule's chemical potential is the step from (H₂O)₁₂ to (H₂O)₁₃, by the means of about 16 searches of each. Without them, it's that of one molecule in the continuum, at 55.34 mol/L.", "electrons": "The electron is at the standard hydrogen electrode, with H₂ gas at 1 bar calculated in the same method.", "properties": "Charges, spins and Wiberg's bond orders are of ωB97M-V's orbitals in SMD, in intrinsic atomic orbitals that are built on the free atoms' Hartree–Fock orbitals. The frontier levels are that calculation's too, where the lowest empty one is often a diffuse state, and the dipole is about the centre of mass.", "tests": "Of 464 species that were searched again with twice the starts, 13 came out over 14 kJ/mol lower with outer waters, which is 2.5 powers of ten in a constant, and 13 as much higher. The largest fall was 25 kJ/mol. Of 925 searches of outer waters on ions that had several, 1 ended over 25 kJ/mol above their middle one, or the lower of two. Such a stray is left out, but wouldn't be noticed in a complex with a ligand, which nearly always has only one. In 189 reactions with no outer waters, ωB97M-V/def2-QZVPPD was 2.9 kJ/mol from the main method on average (4.2% of their free energies' mean size). In 189 reactions with no outer waters, ωB97M-V by Psi4 was 0.9 kJ/mol from the main method on average (1.3% of their free energies' mean size).", "runs": "The runs below include those on rival forms, whose warnings needn't apply to the forms that are used."}, "results": [{"model": "with 12 outer waters", "equation": "[Ru(OH)₃(H₂O)₃]⁺ + H⁺ + e⁻ ⇌ [Ru(OH)₂(H₂O)₄]⁺", "known_error": "Against 76 potentials that were measured, or follow from measured constants, ωB97M-V's values with 12 outer waters were 0.20 V off on average (34% of their mean size), with a mean error of +0.12. The other methods' average misses were: PBE0-D3(BJ) 0.19, r²SCAN-D4 0.31, CCSD(T) 0.08 (on 12). Between like-charged cases that differ only in the ion or the ligand, the 104 changes were off by 35% of their measured mean size, and 96% of the 83 of 0.2 V or more had the right sign. Within one oxidation state, the 46 changes were off by 14% of their measured mean size, and 100% of the 35 of 0.2 V or more had the right sign. The check of ωB97M-V, whose marks were 0.3 V, 50% and 85%, was passed. For the 6 with this case's charges, the mean error was +0.16, with a standard deviation of 0.28. For the 47 with only water's ligands, the mean error was +0.14, with a standard deviation of 0.27. Too few have this ion to give an error for those.", "scatter": "Independent searches of one solute's outer waters scatter by about 6 kJ/mol, which here is a standard deviation of about 0.05 in the value.", "standard potential against the hydrogen electrode, in V": {"ωB97M-V": 1.18, "PBE0-D3(BJ)": 0.89, "r²SCAN-D4": 0.45}, "agreement": "The 3 methods agree in sign, and span 0.73, or 62% of ωB97M-V's value. They share the structures and the model of the water, whose errors aren't in that spread."}, {"model": "with no outer waters", "equation": "[Ru(OH)₃(H₂O)₃]⁺ + H⁺ + e⁻ ⇌ [Ru(OH)₂(H₂O)₄]⁺", "known_error": "Against 76 potentials that were measured, or follow from measured constants, ωB97M-V's values with no outer waters were 0.47 V off on average (83% of their mean size), with a mean error of +0.43. The other methods' average misses were: PBE0-D3(BJ) 0.36, r²SCAN-D4 0.27, LC-ωPBE-D3(BJ) 0.44, CCSD(T) 0.29 (on 12). Between like-charged cases that differ only in the ion or the ligand, the 104 changes were off by 29% of their measured mean size, and 99% of the 83 of 0.2 V or more had the right sign. Within one oxidation state, the 46 changes were off by 18% of their measured mean size, and 100% of the 35 of 0.2 V or more had the right sign. The check of ωB97M-V, whose marks were 0.3 V, 50% and 85%, was missed. For the 6 with this case's charges, the mean error was +0.26, with a standard deviation of 0.21. For the 47 with only water's ligands, the mean error was +0.43, with a standard deviation of 0.37. Too few have this ion to give an error for those.", "standard potential against the hydrogen electrode, in V": {"ωB97M-V": 1.13, "PBE0-D3(BJ)": 0.83, "r²SCAN-D4": 0.38, "LC-ωPBE-D3(BJ)": 1.03}, "agreement": "The 4 methods agree in sign, and span 0.75, or 66% of ωB97M-V's value. They share the structures and the model of the water, whose errors aren't in that spread.", "in_another_continuum": {"ωB97M-V in C-PCM": 1.12}}], "change_per_unit_of_pH_V": -0.059, "free_energy's_parts_kJ_per_mol, with H₂ as the reductant": {"ωB97M-V energy in a vacuum": -126.9, "ωB97M-V SMD solvation": -11.2, "B3LYP-D4 nuclear motion, with spin and symmetry": 29.1, "total with no outer waters": -109.0, "ωB97M-V change to the model with outer waters": -4.6, "total with 12 outer waters": -113.7}, "species": [{"species": "[Ru(OH)₃(H₂O)₃]⁺", "spin": "triplet", "spins_tried": ["triplet", "singlet"], "ωB97M-V_⟨S²⟩": 2.009, "coordination_number": 6, "shape": "octahedral", "opposite_each_other": ["H₂O and OH", "H₂O and OH", "H₂O and OH"], "bonds_to_the_centre": [{"donor": "OH", "B3LYP-D4_lengths_Å": [1.884, 1.901, 1.92], "ωB97M-V_bond_orders": [0.82, 0.82, 0.74]}, {"donor": "H₂O", "B3LYP-D4_lengths_Å": [2.131, 2.136, 2.152], "ωB97M-V_bond_orders": [0.26, 0.26, 0.26]}], "ωB97M-V_charges_e": {"Ru": 1.66, "H₂O, on average": 0.18, "OH, on average": -0.41}, "ωB97M-V_spin_on_the_centre": 1.59, "most_positive_proton": {"on": "O", "ωB97M-V_charge_e": 0.447, "B3LYP-D4_bond_length_Å": 0.973}, "ωB97M-V_levels_eV": {"highest filled": -10.071, "lowest empty": -1.355}, "ωB97M-V_dipole_D": 9.4, "ωB97M-V_SMD_solvation_energy_kJ_per_mol": -371.8, "B3LYP-D4_zero_point_energy_kJ_per_mol": 307.5, "symmetry_number": 3, "searched": {"relaxations by the learned potential": 660, "constitutions ranked by DFT": 28, "forms that DFT began to relax": 18}, "other_forms": [{"form": "[Ru(OH)₃(H₂O)₂]⁺", "spin": "singlet", "shape": "trigonal bipyramidal", "donors": {"OH": 3, "H₂O": 2}, "free_energy_above_it_with_no_outer_waters_kJ_per_mol": {"ωB97M-V": -13.7, "PBE0-D3(BJ)": -8.5, "r²SCAN-D4": 5.4, "LC-ωPBE-D3(BJ)": -4.1}}, {"form": "[Ru(OH)₃(H₂O)₃]⁺", "spin": "singlet", "shape": "octahedral", "donors": {"OH": 3, "H₂O": 3}, "free_energy_above_it_with_no_outer_waters_kJ_per_mol": {"ωB97M-V": 4.5, "PBE0-D3(BJ)": 15.7, "r²SCAN-D4": 16.8, "LC-ωPBE-D3(BJ)": 20.7}}], "B3LYP-D4_harmonic_wavenumbers_cm⁻¹": "114 119 139 141 158 161 178 186 204 233 239 259 285 347 364 370 377 391 505 526 554 594 620 655 726 734 764 883 984 1082 1585 1589 1621 3708 3713 3718 3721 3738 3750 3788 3794 3795", "B3LYP-D4_atoms_Å": "Ru 0.000 0.000 0.000; O 0.449 -1.763 1.149; O -0.539 -1.353 -1.556; O 1.850 0.041 -0.515; O -0.598 1.377 -1.137; O 0.441 1.139 1.457; O -1.947 -0.217 0.851; H -0.158 -1.915 1.895; H -1.272 -1.962 -1.358; H 0.178 -1.899 -1.925; H -2.678 -0.333 0.219; H -2.211 0.508 1.444; H 1.347 -1.771 1.524; H 2.012 -0.502 -1.304; H -0.363 2.262 -0.807; H 1.378 1.401 1.398", "forms_compared_with_outer_waters": {"about": "Each is from its own search, and as DFT left it. Their free energies are by ωB97M-V and the learned potential's vibrations, and are unsure by about 10 kJ/mol. ", "forms": [{"form": "[Ru(OH)₃(H₂O)₃]⁺", "spin": "triplet", "shape": "octahedral", "donors": {"H₂O": 3, "OH": 3}, "free_energy_kJ_per_mol": 0}, {"form": "[Ru(OH)₃(H₂O)₂]⁺", "spin": "singlet", "shape": "trigonal bipyramidal", "donors": {"OH": 3, "H₂O": 2}, "free_energy_kJ_per_mol": 12}]}, "its_clusters_with_outer_waters": [{"hydrogen_bonds_given_to_the_outer_waters": 9, "hydrogen_bonds_taken_from_them": 4, "ωB97M-V_charge_on_them_e": 0.37, "B3LYP-D4_bonds_to_the_centre_Å": {"OH": [1.898, 1.938, 1.948], "H₂O": [2.092, 2.096, 2.102]}, "ωB97M-V_chemical_potential_less_that_with_no_outer_waters_kJ_per_mol": -41.5}, {"hydrogen_bonds_given_to_the_outer_waters": 7, "hydrogen_bonds_taken_from_them": 4, "ωB97M-V_charge_on_them_e": 0.35, "B3LYP-D4_bonds_to_the_centre_Å": {"OH": [1.913, 1.93, 1.956], "H₂O": [2.049, 2.081, 2.092]}, "ωB97M-V_chemical_potential_less_that_with_no_outer_waters_kJ_per_mol": -52.3}], "the_first_cluster's_B3LYP-D4_atoms_Å": "Ru 0.000 0.000 0.000; O 0.237 -1.664 1.245; O -0.269 -1.401 -1.535; O 1.924 0.019 -0.234; O -0.337 1.364 -1.277; O 0.168 1.195 1.529; O -2.064 -0.088 0.385; H -0.502 -1.864 1.888; H -1.073 -1.959 -1.372; H 0.537 -1.977 -1.655; H -2.448 -0.951 0.056; H -2.302 0.064 1.331; H 1.087 -1.630 1.775; H 2.197 -0.637 -0.903; H -0.075 2.258 -0.955; H 1.075 1.183 1.910; O -1.734 -2.166 2.971; H -1.428 -2.573 3.797; H -1.938 -1.226 3.190; O -1.968 0.539 3.017; H -2.448 1.260 3.449; H -1.124 0.919 2.653; O 3.189 2.361 0.143; H 2.766 1.500 -0.115; H 2.442 2.991 0.123; O -2.713 1.178 -2.640; H -2.509 1.492 -3.533; H -1.856 1.234 -2.148; O -4.231 -1.124 -2.673; H -3.696 -0.291 -2.660; H -5.124 -0.853 -2.411; O 2.545 -1.506 2.531; H 2.735 -0.536 2.590; H 2.576 -1.842 3.439; O 0.563 3.564 0.184; H 0.057 4.365 0.387; H 0.320 2.903 0.874; O -3.362 -3.780 1.387; H -4.288 -3.726 1.666; H -2.869 -3.202 2.014; O 2.132 -2.473 -1.701; H 2.579 -2.861 -0.903; H 2.541 -2.882 -2.477; O 3.383 -3.305 0.557; H 3.145 -2.663 1.264; H 3.093 -4.166 0.894; O -2.670 -2.343 -0.820; H -3.038 -2.955 -0.136; H -3.380 -2.069 -1.449; O 2.808 1.208 2.598; H 3.046 1.724 3.382; H 3.113 1.727 1.812"}, {"species": "[Ru(OH)₂(H₂O)₄]⁺", "spin": "doublet", "spins_tried": ["doublet"], "ωB97M-V_⟨S²⟩": 0.753, "coordination_number": 6, "shape": "octahedral", "opposite_each_other": ["H₂O and H₂O", "H₂O and OH", "H₂O and OH"], "bonds_to_the_centre": [{"donor": "OH", "B3LYP-D4_lengths_Å": [1.943, 1.943], "ωB97M-V_bond_orders": [0.69, 0.69]}, {"donor": "H₂O", "B3LYP-D4_lengths_Å": [2.113, 2.113, 2.158, 2.161], "ωB97M-V_bond_orders": [0.31, 0.31, 0.25, 0.25]}], "ωB97M-V_charges_e": {"Ru": 1.33, "H₂O, on average": 0.18, "OH, on average": -0.52}, "ωB97M-V_spin_on_the_centre": 0.84, "most_positive_proton": {"on": "O", "ωB97M-V_charge_e": 0.44, "B3LYP-D4_bond_length_Å": 0.973}, "ωB97M-V_levels_eV": {"highest filled": -8.914, "lowest empty": 0.023}, "ωB97M-V_dipole_D": 7.36, "ωB97M-V_SMD_solvation_energy_kJ_per_mol": -383.0, "B3LYP-D4_zero_point_energy_kJ_per_mol": 337.6, "symmetry_number": 2, "searched": {"relaxations by the learned potential": 396, "constitutions ranked by DFT": 10, "forms that DFT began to relax": 12}, "B3LYP-D4_harmonic_wavenumbers_cm⁻¹": "80 100 111 118 136 139 162 169 184 206 220 229 258 332 334 354 365 405 413 492 499 547 588 604 627 672 686 721 756 990 1003 1589 1593 1595 1598 3707 3710 3731 3734 3751 3753 3779 3780 3805 3808", "B3LYP-D4_atoms_Å": "Ru 0.000 0.000 0.000; O -0.901 1.620 -1.111; O 0.762 -1.371 1.147; O 1.480 1.308 0.752; O -1.300 0.621 1.607; O -1.503 -1.284 -0.745; O 1.038 -0.453 -1.579; H -0.840 2.495 -0.693; H -1.840 1.494 -1.329; H 0.308 -2.220 1.018; H 2.112 0.840 1.326; H 2.023 1.724 0.060; H -0.844 0.886 2.423; H -1.969 -0.031 1.877; H -1.195 -1.784 -1.521; H -1.796 -1.958 -0.106; H 1.920 -0.048 -1.545", "its_clusters_with_outer_waters": [{"hydrogen_bonds_given_to_the_outer_waters": 9, "hydrogen_bonds_taken_from_them": 5, "ωB97M-V_charge_on_them_e": 0.29, "B3LYP-D4_bonds_to_the_centre_Å": {"OH": [1.981, 2.001], "H₂O": [2.09, 2.109, 2.11, 2.123]}, "ωB97M-V_chemical_potential_less_that_with_no_outer_waters_kJ_per_mol": -50.7}, {"hydrogen_bonds_given_to_the_outer_waters": 9, "hydrogen_bonds_taken_from_them": 5, "ωB97M-V_charge_on_them_e": 0.26, "B3LYP-D4_bonds_to_the_centre_Å": {"OH": [1.984, 1.985], "H₂O": [2.098, 2.098, 2.109, 2.124]}, "ωB97M-V_chemical_potential_less_that_with_no_outer_waters_kJ_per_mol": -57.0}, {"hydrogen_bonds_given_to_the_outer_waters": 9, "hydrogen_bonds_taken_from_them": 5, "ωB97M-V_charge_on_them_e": 0.27, "B3LYP-D4_bonds_to_the_centre_Å": {"OH": [1.976, 2.005], "H₂O": [2.095, 2.098, 2.106, 2.133]}, "ωB97M-V_chemical_potential_less_that_with_no_outer_waters_kJ_per_mol": -47.0}], "the_first_cluster's_B3LYP-D4_atoms_Å": "Ru 0.000 0.000 0.000; O -1.288 1.409 -0.899; O 1.170 -1.323 0.896; O 1.444 1.477 0.427; O -0.899 0.476 1.826; O -1.461 -1.489 -0.393; O 0.829 -0.358 -1.786; H -1.220 2.351 -0.596; H -2.236 1.136 -0.876; H 1.018 -2.233 0.555; H 2.331 1.048 0.543; H 1.541 2.158 -0.289; H -0.824 1.436 2.090; H -1.850 0.201 1.942; H -1.141 -2.094 -1.107; H -1.636 -2.048 0.425; H 1.788 -0.223 -1.728; O -3.651 0.100 -0.680; H -3.028 -0.659 -0.759; H -4.323 -0.019 -1.368; O -0.755 3.064 2.459; H -0.714 3.488 1.569; H 0.083 3.291 2.889; O -0.780 3.942 -0.140; H -1.309 4.686 -0.464; H 0.063 3.946 -0.657; O -1.965 -2.818 1.843; H -1.206 -2.591 2.437; H -1.852 -3.773 1.638; O 1.466 3.346 -1.520; H 1.198 2.836 -2.333; H 2.252 3.860 -1.755; O 0.895 -3.989 -0.089; H 0.561 -3.714 -0.969; H 0.155 -4.489 0.313; O -0.093 -2.729 -2.365; H -0.375 -2.867 -3.281; H 0.360 -1.833 -2.320; O -1.301 -5.401 1.084; H -1.088 -6.046 1.777; H -1.866 -5.882 0.459; O -3.426 -0.415 2.087; H -3.155 -1.355 2.046; H -3.744 -0.215 1.182; O 3.537 -0.197 0.777; H 2.729 -0.782 0.880; H 3.955 -0.171 1.651; O 0.255 -2.095 3.307; H 0.029 -1.326 3.850; H 0.653 -1.713 2.477; O 0.640 1.718 -3.508; H 0.605 0.921 -2.913; H -0.284 1.910 -3.728"}], "run_times": ["a search by a learned potential (OrbMol-v2, with a cheap continuum), with single points by B3LYP-D4 in C-PCM water in PySCF, 6 runs (3 to 17 atoms): 18 to 226 s each on 8 vCPUs (AMD EPYC).", "relaxation of the likeliest forms by B3LYP-D4 in C-PCM water, in PySCF, 6 runs (16 to 17 atoms): 221 to 1,192 s each on 8 vCPUs (AMD EPYC, Intel Xeon).", "a search by a learned potential (OrbMol-v2, with a cheap continuum), with single points and forces by B3LYP-D4 in C-PCM water in PySCF, 3 runs (16 to 17 atoms): 123 to 179 s each on 8 vCPUs (AMD EPYC).", "relaxation of the likeliest forms by B3LYP-D4 in C-PCM water, in PySCF (3 atoms): 17 s on 4 vCPUs (AMD EPYC).", "vibrations by B3LYP-D4 in C-PCM water, in PySCF, 3 runs (2 to 13 atoms): 5 to 315 s each on 4 vCPUs (AMD EPYC, Intel Xeon).", "def2-TZVPD single points in PySCF, in four functionals in SMD water, and in ωB97M-V also in C-PCM and a vacuum, 14 runs (2 to 17 atoms): 5 to 591 s each on 4 vCPUs (AMD EPYC, Intel Xeon).", "vibrations by B3LYP-D4 in C-PCM water, in PySCF, 4 runs (16 to 17 atoms): 224 to 352 s each on 16 vCPUs (AMD EPYC).", "a search of outer waters by a learned potential (OrbMol-v2, with a cheap continuum), 7 runs (49 to 53 atoms): 505 to 1,043 s each on 32 vCPUs (AMD EPYC, Intel Xeon).", "relaxation with outer waters by B3LYP-D4 in C-PCM water, in PySCF, 7 runs (49 to 53 atoms): 605 to 1,361 s each on 16 vCPUs (AMD EPYC, Intel Xeon).", "def2-TZVPD single points in PySCF, in three functionals in SMD water, 7 runs (49 to 53 atoms): 1,124 to 1,573 s each on 16 vCPUs (AMD EPYC).", "vibrations with outer waters by B3LYP-D4 in C-PCM water, in PySCF, 15 runs (52 to 53 atoms): 1,294 to 2,226 s each on 32 vCPUs (AMD EPYC, Intel Xeon).", "relaxation by B3LYP-D4 in C-PCM water, in PySCF (2 atoms): 17 s on 4 vCPUs (AMD EPYC)."]}